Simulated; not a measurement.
{"formula": "TaNb5Ru2", "space_group": "I4/mmm", "property": "optical response and colour of a metal", "method": {"name": "r²SCAN", "program": "dft", "known_error": "In our tests on 21 metals, its reflectance near 633 nm missed the measured one by 4 percentage points in the median, but by 19 to 28 in copper, TiN and AuAl₂, and in an earlier test by 38 in VN."}, "notes": ["The spectrum is that of independent particles, without local fields or spin–orbit coupling. The free electrons' damping isn't calculated, but taken as 0.1 eV. The transitions between bands are smeared by 0.1 eV, and their lifetimes, which would smooth peaks and dips, are left out.", "A reflectance is a flat surface's at normal incidence, and the colour is that of its mirror reflection in daylight. They and ε are means over polarisations. The film is free-standing and has that mean ε, and the sunlight is AM1.5G. The sphere is far smaller than the wavelength, and a value for a range is a mean over photon energy.", "The lowest plasmon is taken as the first energy at which ε₁ rises through zero with an ε₂ under 2, or under 5 if that zero is sharp. The strongest peak of energy loss can lie far higher. Over 8 eV ε₁ often grazes zero, so the plasmon can be many eV wide, and another zero could have counted. Its energy hasn't been tested against measurement."], "values": {"unscreened_plasma_energy_of_free_electrons_eV": 5.82, "least_unscreened_plasma_energy_over_polarisations_eV": 5.59, "polarisation_of_plasmon_and_onset": "none, as they are those of the mean ε", "lowest_plasmon_eV": 13.77, "interband_onset_eV": null, "reflectance_percent": {"450 nm": 63, "550 nm": 71, "633 nm": 70, "650 nm": 69}, "permittivity_at_633_nm": {"ε1": -11, "ε2": 47}, "interband_ε2": {"0.5 eV": 79, "0.75 eV": 68, "1 eV": 52, "1.25 eV": 45, "1.5 eV": 50, "2 eV": 45, "3 eV": 16, "5 eV": 16}, "plasmonic_quality_−ε1/ε2_at_633_nm": 0.23, "colour_CIELAB": {"L*": 87, "a*": -2, "b*": 6, "C*": 6}, "sunlight_absorbed_by_an_opaque_piece_percent": 31, "daylight_through_a_10_nm_film_percent": 11, "width_of_hyperbolic_range_eV": 0.0, "absorption_of_a_small_sphere_in_water_um2_per_um3": {"400 to 700 nm": 10, "700 to 1350 nm": 2.9}, "mean_interband_ε2_from_800_to_2500_nm": 57}, "structure": {"cell": {"a": 6.447, "c": 6.436}, "sites": [["Ta", "2a", 0, 0, 0], ["Nb", "2b", 0, 0, 0.5], ["Nb", "8f", 0.25, 0.25, 0.25], ["Ru", "4c", 0, 0.5, 0]], "relaxed_in": "r²SCAN", "starting_structure": "a calculated one from the Alexandria database"}, "ground_state": {"method": "r²SCAN", "program": "dft", "energy_above_hull_meV_per_atom": 28, "magnetic_order": "none"}, "notes_on_the_results": {"notes": ["The free electrons' plasma energy is 5.82 eV (5.9 across c and 5.6 along c). The mean ε₁ first rises through zero at 1.21 eV, but with an ε₂ of 46 that is too damped to count as a plasmon. The lowest zero that is sharp, or has little loss, is the plasmon at 13.77 eV.", "Up to 8 eV, the mean ε₂ of the transitions between bands has a local peak of 19 at 4.4 eV. It is already over 1 at 0.3 eV, the lowest energy that is looked at, so no onset is given. A clear window, in which it stays under 1 just above the plasmon, is looked for only where the plasmon lies under 5 eV.", "The absorption of a small sphere of it in water has no strong, clear peak between 0.5 and 5 eV, but rises to 31 μm² per μm³ by 5 eV. The sphere's plasmon needs ε₁ near −3.5 and a small ε₂.", "From 3.41 eV to 4.02 eV, ε₁ is negative for one polarisation and positive for another, and that is the widest of several such stretches. But to count as hyperbolic it has to be larger in size than ε₂ in both, and no such range is 0.05 eV wide. Within that stretch it comes nearest at 3.80 eV, where ε is 2.1 + 17i across c and −4.1 + 13i along c."]}, "run_times": {"this_property": ["r²SCAN single point with independent-particle optics (8 atoms, 8×8×8 k-mesh, 137 bands, k·p interpolation between the k-points): 1.9 min on 4 vCPUs (AMD EPYC)."]}}